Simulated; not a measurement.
{"formula": "RbNpWO6", "space_group": "Imma", "property": "magnetic ground state among collinear orders", "method": {"name": "r²SCAN", "program": "dft", "known_error": "On compounds of Ce, Yb and the actinides in our tests, it told rightly whether a magnet has a net moment or is an antiferromagnet in 29 of 41, and gave moments to 30 of 43 that have no magnetic order."}, "notes": ["The moments are spins alone, and a site's is that within a sphere whose radius is about 0.4 of its atom's shortest bond.", "A label such as O2 counts that element's sites, in the structure's order.", "The values with spin–orbit coupling rest on a further run, with no atom moved and the spins started along c. All the others leave it out. A small change in an actinide's spin doesn't show that the coupling matters little.", "A partly filled 5f shell has several states in r²SCAN, and a calculation can end in one that is up to 0.1 eV per atom above the lowest, with another gap and another ranking of the magnetic orders.", "The moments on neptunium are the spins alone, without the orbital moment, which opposes the spin and is usually as large or larger. The real moments on neptunium, and their order, may be quite different, or they may vanish.", "r²SCAN puts the filled 5f levels of neptunium too high and the empty ones too low, so the real gap may be much wider than r²SCAN's, as it was by 1.5 to 2 eV in our tests of three dioxides.", "The ground state's two gaps alone don't show whether spin–orbit coupling has inverted the bands.", "With spin–orbit coupling a gap in r²SCAN is usually too narrow, unless the bands are inverted, so it needn't be nearer the real one than the gap without."], "caution": "Some of these results are doubtful; see the notes after them.", "structure": {"cell": {"a": 7.405, "b": 7.789, "c": 10.754}, "sites": [["Rb", "4e", 0, 0.25, 0.6017], ["Np", "4a", 0, 0, 0], ["W", "4c", 0.25, 0.25, 0.25], ["O", "4e", 0, 0.25, 0.2959], ["O", "4e", 0, 0.25, 0.9271], ["O", "16j", 0.2055, 0.0764, 0.1289]], "relaxed_in": "r²SCAN", "starting_structure": "a calculated one from the Alexandria database"}, "values": {"magnetic_order": "ferromagnetic", "kind_of_order_is_decided_in_this_method": false, "net_moment_μB_per_formula_unit": 2.0, "magnetisation_T": 0.15, "site_moments_μB": {"Np": 1.77, "W": 0.03, "O2": -0.1, "O3": -0.03}, "with_spin_orbit": {"sizes_of_spin_moments_μB": {"Np": 1.63}, "net_spin_moment_μB_per_formula_unit": 1.87}, "without_it_on_the_same_k_points": {"sizes_of_spin_moments_μB": {"Np": 1.77}, "net_spin_moment_μB_per_formula_unit": 2.0}, "list_of_orders": [{"order": "parallel spins", "energy_meV_per_magnetic_atom": 0}, {"order": "spins opposed in none of the Np–Np pairs at 3.89 Å, all at 6.53 Å and none at 7.40 Å", "energy_meV_per_magnetic_atom": 0.7}, {"order": "spins opposed in all of the Np–Np pairs at 3.89 Å, none at 6.53 Å and none at 7.40 Å", "energy_meV_per_magnetic_atom": 0.9}, {"order": "spins opposed in none of the Np–Np pairs at 3.89 Å, half at 6.53 Å and all at 7.40 Å", "energy_meV_per_magnetic_atom": 1.1}]}, "ground_state": {"method": "r²SCAN", "program": "dft", "energy_above_hull_meV_per_atom": 69}, "notes_on_the_results": {"notes": ["By their coarse meshes of k-points, the list's energies can be several meV off.", "The magnetic order is undecided, since the lowest states are too close to rank with confidence. One of them has opposed spins and no net moment, and the values are for another.", "This is the lowest state found from ten collinear starts. The list's distances and energies, per Np, are from rougher runs with fewer k-points, on the structure relaxed from parallel spins. With the full k-points, and relaxed only where that promised a gain, the best other state lies 0.7 meV per Np higher. The gap depends on the order: in r²SCAN and on the same k-points, another state, with opposed spins and no net moment, has a gap that is 0.32 eV wider. In the rougher runs, an opposed order at +0.9 meV per Np has a gap in r²SCAN that is 0.45 eV wider than parallel spins'. The list leaves out further states, from +2.2 up."]}}